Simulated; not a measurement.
{"formula": "CoAu5Zn6", "space_group": "C2/m", "property": "relaxed structure and formation energy", "method": {"name": "r²SCAN", "program": "dft", "known_error": "On magnetic metals in our tests, it missed measured formation enthalpies by 0.08 eV per atom and volumes by 2% on average. Its competing phases and elements may have used any of our builds. Put on one zero, their energies agreed within 0.13 meV per atom in nine of ten, but about one magnetic run in fifty ended in another state."}, "notes": ["The values with spin–orbit coupling rest on a further run, with no atom moved and the spins started along c. All the others leave it out.", "The hull is built from a list of measured and predicted phases of these elements, in the same method. Most of those were relaxed by a learned potential and then loosely by DFT, which in a few left the potential's cell as it was.", "In our tests the cohesive energies of 22 transition metals missed by 0.4 eV per atom on average, and a compound carries its elements' errors in proportion.", "The states at the Fermi level are averaged over about 0.1 eV.", "A label such as Au1 counts that element's sites, in the structure's order.", "The crystal's structure is within 0.1 Å of space group Immm.", "The formation energy is relative to ferromagnetic fcc Co (lower in r²SCAN than its usual form), fcc Au and hcp Zn.", "Our list of phases has no other structure of this formula, so none was compared.", "r²SCAN puts the magnetic metals Cr, Fe and Co too low in energy beside many of their compounds, so one that has been made can seem unstable, most of all where that element is among its competing phases. In our tests, the formation energies of CoSb, Co₂P, Zr₂Co, HfCo₂, FeGe, FeSi and Cr₃Si lay about 0.1 to 0.2 eV per atom above measured ones, but those of Pt's alloys with Cr or Fe (CrPt₃, FePt, FePt₃ and Fe₃Pt) lay about as far below.", "r²SCAN can give a metal moments that are too large, or that the real one lacks, and can choose the wrong order."], "values": {"formation_energy_eV_per_atom": -0.173, "energy_above_hull_meV_per_atom": 31, "cohesive_energy_eV_per_atom": 2.73, "band_gap_eV": 0.0, "states_at_fermi_level_per_eV_per_atom": 0.21, "unenhanced_sommerfeld_coefficient_mJ_per_K2_per_mol_of_atoms": 0.49, "density_g_per_cm3": 13.16, "volume_Å3_per_atom": 15.1, "magnetic_order": "antiferromagnetic", "kind_of_order_is_decided_in_this_method": true, "net_moment_μB_per_formula_unit": 0.0, "formation_energy_with_spin_orbit_eV_per_atom": -0.182, "band_gap_with_spin_orbit_eV": 0.0, "states_at_fermi_level_with_spin_orbit_per_eV_per_atom": 0.21, "dimensions_of_bonding": 3, "is_polar": false, "nearest_neighbours_Å": {"Co–Zn": 2.61, "Au–Zn": 2.64}, "neighbours": {"Co": "8 Zn (4 at 2.61 and 4 at 2.66 Å) and 4 Au (2 at 3.04 and 2 at 3.05 Å)", "Au1": "8 Zn (4 at 2.64 and 4 at 2.72 Å) and 4 Au (2 at 3.13 and 2 at 3.14 Å)", "Au2": "8 Zn (2 at 2.66, 4 at 2.68 and 2 at 2.82 Å), 2 Au at 3.00 and 3.01 Å and 2 Co at 3.04 and 3.05 Å", "Au3": "8 Zn (2 at 2.69, 4 at 2.71 and 2 at 2.82 Å) and 6 Au at 3.00 to 3.23 Å", "Zn1": "6 Au (2 at 2.66, 2 at 2.72 and 2 at 2.82 Å), 2 Co at 2.66 Å and 5 Zn (2 at 2.98, 2 at 2.99 and 1 at 3.12 Å)", "Zn2": "1 Co at 2.61 Å, 7 Au at 2.64 to 2.82 Å and 2 Zn at 2.98 and 2.99 Å"}, "lowest_mixture_of_other_formulas": [{"formula": "AuZn", "space_group": "P2_13", "share_of_atoms": 0.75, "formation_energy_eV_per_atom": -0.232, "structure_is_by_analogy": true}, {"formula": "AuZn3", "space_group": "Pm-3n", "share_of_atoms": 0.167, "formation_energy_eV_per_atom": -0.18, "structure_is_from": "the Materials Project"}, {"formula": "Co", "share_of_atoms": 0.083}], "energy_above_that_mixture_meV_per_atom": 31}, "structure": {"cell": {"a": 13.725, "b": 6.45, "c": 4.306, "beta": 108.08}, "sites": [["Co", "2a", 0, 0, 0], ["Au", "2b", 0, 0.5, 0], ["Au", "4i", 0.1648, 0, 0.6653], ["Au", "4i", 0.3256, 0, 0.3254], ["Zn", "4h", 0, 0.2416, 0.5], ["Zn", "8j", 0.1588, 0.2461, 0.1592]], "relaxed_in": "r²SCAN", "before_relaxation": {"source": "a calculated one from the Alexandria database", "space_group": "C2/m", "cell": {"a": 13.822, "b": 6.422, "c": 4.389, "beta": 106.32}, "sites": [["Co", "2a", 0, 0, 0], ["Au", "2b", 0, 0.5, 0], ["Au", "4i", 0.1696, 0, 0.6746], ["Au", "4i", 0.33, 0, 0.3297], ["Zn", "4h", 0, 0.2314, 0.5], ["Zn", "8j", 0.1572, 0.2403, 0.1606]]}}, "notes_on_the_results": {"notes": ["DFT reaches this structure both by itself and after a learned potential has taken the relaxation's first steps. No distortion of lower symmetry was looked for, except any that an order of spins or orbitals brings, so the crystal may be unstable against one.", "The AuZn in the mixture lies 10 meV per atom below a measured form, which is in space group Pm-3m (COD 1510322)."]}, "run_times": {"relaxation_and_ground_state": ["The learned potential PET-OMat, first guess at the structure, which DFT may not use (12 atoms): 12 s on 4 vCPUs (AMD EPYC).", "r²SCAN single point, 3 runs (12 atoms): from 17 s (48 k-points, spin-polarised) to 19 s (60 k-points, spin-polarised) on 4 vCPUs (AMD EPYC), summing to 54 s.", "r²SCAN single point, 10 runs (spin-polarised): from 11 s (12 atoms, 192 k-points, light settings) to 40 s (24 atoms, 240 k-points) on 16 vCPUs, summing to 4.0 min.", "r²SCAN relaxation, 7 runs (spin-polarised): from 10 s (12 atoms, 75 k-points, 4 steps) to 2.0 min (24 atoms, 240 k-points, 8 steps) on 16 vCPUs (AMD EPYC), summing to 6.2 min.", "r²SCAN single point with band energies (24 atoms, 240 k-points, bands at 164 k-points, spin-polarised): 1.9 min on 16 vCPUs (AMD EPYC).", "r²SCAN single point with density of states (24 atoms, 60 k-points, 480-point k-mesh for the density of states, spin-polarised): 64 s on 16 vCPUs (AMD EPYC).", "r²SCAN+SOC single point with density of states (24 atoms, 60 k-points, 480-point k-mesh for the density of states): 3.2 min on 16 vCPUs (AMD EPYC).", "Together these used 4.4 vCPU-hours."]}}